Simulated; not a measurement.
{"formula": "V7Zn", "space_group": "R-3m", "property": "relaxed structure and formation energy", "method": {"name": "r²SCAN", "program": "dft", "known_error": "On magnetic metals in our tests, it missed measured formation enthalpies by 0.08 eV per atom and volumes by 2% on average. Its competing phases and elements may have used any of our builds. Put on one zero, their energies agreed within 0.13 meV per atom in nine of ten, but about one magnetic run in fifty ended in another state."}, "notes": ["A learned potential took the relaxation's first steps, and DFT finished it. No distortion of lower symmetry was looked for, except any that an order of spins or orbitals brings, so the crystal may be unstable against one.", "The hull is built from a list of measured and predicted phases of these elements, in the same method. Most of those were relaxed by a learned potential and then loosely by DFT, which in a few left the potential's cell as it was.", "In our tests the cohesive energies of 22 transition metals missed by 0.4 eV per atom on average, and a compound carries its elements' errors in proportion.", "The states at the Fermi level are averaged over about 0.1 eV.", "A label such as V1 counts that element's sites, in the structure's order.", "The formation energy is relative to bcc V and hcp Zn.", "Our list of phases has no other structure of this formula, so none was compared."], "caution": "Some of these results are doubtful; see the notes after them.", "structure": {"cell": {"a": 8.544, "c": 10.158}, "sites": [["V", "6c", 0, 0, 0.1232], ["V", "18h", 0.163, 0.837, 0.9567], ["V", "18h", 0.1648, 0.8352, 0.2052], ["Zn", "6c", 0, 0, 0.3761]], "relaxed_in": "r²SCAN", "before_relaxation": {"source": "a calculated one from the Alexandria database", "space_group": "R-3m", "cell": {"a": 8.556, "c": 10.244}, "sites": [["V", "6c", 0, 0, 0.1222], ["V", "18h", 0.1627, 0.8373, 0.9571], ["V", "18h", 0.1646, 0.8354, 0.2043], ["Zn", "6c", 0, 0, 0.3749]]}}, "values": {"formation_energy_eV_per_atom": 0.0, "energy_above_hull_meV_per_atom": 24, "cohesive_energy_eV_per_atom": 4.27, "band_gap_eV": 0.0, "states_at_fermi_level_per_eV_per_atom": 0.95, "unenhanced_sommerfeld_coefficient_mJ_per_K2_per_mol_of_atoms": 2.25, "density_g_per_cm3": 6.55, "volume_Å3_per_atom": 13.38, "magnetic_order": "ferrimagnetic", "kind_of_order_is_decided_in_this_method": false, "net_moment_μB_per_formula_unit": 0.47, "dimensions_of_bonding": 3, "is_polar": false, "nearest_neighbours_Å": {"V–V": 2.5, "Zn–Zn": 2.52}, "neighbours": {"V1": "13 V (7 at 2.50 to 2.58 and 6 at 2.95 to 3.04 Å) and 1 Zn at 2.57 Å", "V2": "13 V at 2.51 to 3.05 Å and 1 Zn at 2.67 Å", "V3": "11 V at 2.53 to 3.05 Å and 3 Zn (1 at 2.64 and 2 at 2.99 Å)", "Zn": "1 Zn at 2.52 Å and 13 V (7 at 2.57 to 2.67 and 6 at 2.99 Å)"}, "energy_above_that_mixture_meV_per_atom": 24}, "notes_on_the_results": {"notes": ["The relaxed crystal is itself among the listed phases, one from Alexandria.", "The magnetic order is undecided, since the lowest states are too close to rank with confidence. DFT often gives a metal weak moments that the real one lacks, so this one's may not be real."]}, "run_times": {"relaxation_and_ground_state": ["The learned potential PET-OMat, first guess at the structure, which DFT may not use (16 atoms): 9 s on 4 vCPUs (Intel Xeon).", "r²SCAN single point, 14 runs (16 atoms): from 14 s (175 k-points, light settings) to 65 s (175 k-points, spin-polarised, light settings) on 4 vCPUs (AMD EPYC), summing to 10 min.", "r²SCAN single point, 51 runs: from 10 s (16 atoms, 432 k-points) to 63 s (16 atoms, 175 k-points, spin-polarised, light settings) on 16 vCPUs (AMD EPYC), summing to 26 min.", "r²SCAN relaxation, 4 runs: from 12 s (16 atoms, 196 k-points, 5 steps) to 49 s (32 atoms, 98 k-points, spin-polarised, 6 steps) on 16 vCPUs (AMD EPYC), summing to 2.3 min.", "r²SCAN single point, 4 runs (16 atoms, 175 k-points, spin-polarised, light settings): 2.6 to 9.3 min each on 4 vCPUs (AMD EPYC), summing to 25 min.", "r²SCAN single point, 10 runs (16 atoms, 175 k-points, spin-polarised, light settings): 2.3 to 10 min each on 16 vCPUs (AMD EPYC), summing to 59 min.", "r²SCAN single point with band energies (16 atoms, 432 k-points, bands at 125 k-points, spin-polarised): 37 s on 16 vCPUs (AMD EPYC).", "Together these used 26 vCPU-hours."]}}